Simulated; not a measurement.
{"formula": "SrGeIrO6", "space_group": "P-31c", "property": "orbital make-up of the electronic states", "method": {"name": "r²SCAN, with Löwdin's projections of the states", "program": "our DFT code", "known_error": "In our tests on 61 crystals, our DFT code and VASP agreed within 0.05 eV on a centre and 1 point on a share nine times in ten, but another choice of orbitals often changes a share by 10 to 60% of itself, and typically moves a centre by 0.1 eV, or by 0.3 for an early metal's d and 0.7 for a metal's p."}, "notes": ["Our DFT code projects the states on free atoms' orbitals, made orthogonal by Löwdin's method, and our own script averages over energy, so counts and shares are approximate.", "A shell's centre is the mean energy of the middle 80% of its filled states, over all its element's atoms, and its marks are the means around their 10% and 90% points. Its count includes its share of the bonds, so a formally empty shell has one too.", "What a shell has below the lowest energy that is counted, as in the 2s bands of N, O and F, is left out, so its count can be short.", "Energies are from the valence-band top, and states are counted down to −12 eV, or −17 for Ge 4s. A shell may have gaps between its marks, so its centre is a mean and needn't be a level. Weight in a distant band can pull a mark far out, and the centre too.", "The shares of the highest filled and the lowest empty state are means over any states that are degenerate with them. Those within 0.3 eV can differ, since a flatter band nearby can outweigh that state.", "The rest of the states lies in shells that aren't named, such as most elements' outer s, or in no orbital, as between the atoms. Most metals' empty p shells aren't projected on, so their neighbours' counts and shares take in part of that weight.", "The empty d shell of Sr is projected on for the shares, and not for the counts.", "The d shell of Sr is wide enough to take in part of the neighbours' states, so its weight in the filled states can be too high.", "These states are calculated without spin–orbit coupling, which would split Ir 5d.", "The remaining notes are on the crystal's structure and ground state.", "The magnetic orders were compared without spin–orbit coupling, which is strong on Ir, and can change which is lowest.", "r²SCAN can choose the wrong magnetic order, or give one to a crystal that really has none."], "caution": "The crystal's structure or ground state is in some doubt; see the notes after the results.", "structure": {"cell": {"a": 5.082, "c": 10.805}, "sites": [["Sr", "2b", 0, 0, 0], ["Ge", "2c", "1/3", "2/3", 0.25], ["Ir", "2d", "2/3", "1/3", 0.25], ["O", "12i", 0.0042, 0.3779, 0.1524]], "relaxed_in": "r²SCAN", "starting_structure": "a calculated one from the Alexandria database"}, "values": {"filled_shells": {"Ge 4s": {"electrons_per_atom": 0.6, "centre_eV": -7.51, "lower_mark_eV": -8.3, "upper_mark_eV": -3.8}, "Ge 4p": {"electrons_per_atom": 0.9, "centre_eV": -4.99, "lower_mark_eV": -6.8, "upper_mark_eV": -2.3}, "Ir 5d": {"electrons_per_atom": 6.0, "centre_eV": -4.78, "lower_mark_eV": -6.9, "upper_mark_eV": -0.4}, "O 2p": {"electrons_per_atom": 4.9, "centre_eV": -3.08, "lower_mark_eV": -6.4, "upper_mark_eV": -1.0}}, "shares_within_0.3_eV_of_the_valence_band_top_percent": {"O 2p": 61, "Ir 5d": 35, "Sr 4d": 1, "Ge 4p": 1, "the rest": 2}, "shares_within_0.3_eV_of_the_conduction_band_bottom_percent": {"Ir 5d": 49, "O 2p": 45, "Sr 4d": 2, "Ge 4s": 2, "Ge 4p": 1, "the rest": 2}, "shares_of_the_highest_filled_state_percent": {"O 2p": 63, "Ir 5d": 35, "Sr 4d": 1, "the rest": 1}, "shares_of_the_lowest_empty_state_percent": {"Ir 5d": 50, "O 2p": 42, "Sr 4d": 3, "Ge 4s": 2, "Ge 4p": 1, "the rest": 2}}, "ground_state": {"method": "r²SCAN", "program": "our DFT code", "energy_above_hull_meV_per_atom": 4, "magnetic_order": "antiferromagnetic", "kind_of_order_is_decided_in_this_method": false}, "notes_on_the_results": {"notes": ["The remaining notes are on the crystal's structure and ground state.", "The magnetic order is undecided, since the states that were compared may fill their orbitals differently.", "Without a U, the gap in r²SCAN of a compound with moments on an open d shell can be several times too narrow."]}, "run_times": {"this_property": ["Our DFT code, r²SCAN single point with density of states, 2 runs (36 atoms, 72 k-points, 385-point k-mesh for the density of states, spin-polarised): 3.1 to 3.2 min each on 16 vCPUs (AMD EPYC).", "Of these, the runs added for the analysis of the shells (methods run: r²SCAN) used 52 vCPU-minutes.", "Of these, the runs added for the analysis of the band edges (methods run: r²SCAN) used 50 vCPU-minutes.", "A calculation may also rest on runs that weren't added for it."]}}